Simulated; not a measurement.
{"material": "amorphous In₆₅Ge₂₂Hf₁₃ oxide", "nominal_atomic_percent": {"Ge": 8.22, "Hf": 4.86, "In": 24.3, "O": 62.62}, "how_its_cells_were_made": "The learned potential PET-MAD-S 1.6 cooled 6 melts of about 99 atoms (starting temperature 3400 to 3900 K) at 75 to 86 K/ps, with its pressure corrected to DFT's, to 45% of their starting temperature, and then to 300 K in a few ps. VASP, in r²SCAN+rVV10 without spin, then relaxed each glass's atoms and volume at 0 K. Springs kept the hot anions from pairing. So fast a quench leaves more disorder than a real glass has, and the composition may really crystallise or unmix.", "cell": "Number 4 of 6. One cell's values scatter about the glass's.", "atoms_in_the_cell": {"Ge": 9, "Hf": 4, "In": 24, "O": 62}, "structure": {"method": "A learned potential's quench, last relaxed in r²SCAN+rVV10 by our DFT code.", "cubic_cell_side_angstrom": 10.814, "positions_angstrom": {"Ge": [[5.52, 7.19, 8.5], [3.59, 6.24, 10.45], [7.88, 7.12, 6.35], [3.69, 2.97, 4.69], [8.51, 0.48, 2.37], [9.45, 7.43, 3.53], [0.12, 10.72, 8.46], [3.93, 8.28, 4.19], [2.41, 0.79, 10.53]], "Hf": [[0.05, 7.13, 8.54], [5.36, 0.47, 5.32], [4.69, 1.37, 8.46], [5.46, 4.32, 6.95]], "In": [[2.85, 6.33, 6.39], [9.29, 4.21, 9.63], [6.74, 9.91, 10.5], [1.21, 4.99, 4.14], [6.12, 4.54, 0.14], [8.16, 7.3, 0.06], [0.85, 1.38, 5.61], [2.5, 0.4, 2.66], [10.46, 2.06, 0.69], [8.76, 10.18, 5.77], [1.19, 8.8, 4.19], [5.66, 5.1, 3.66], [5.55, 1.7, 2.01], [6.62, 8.66, 2.94], [10.18, 4.31, 6.62], [3.22, 3.7, 1.17], [1.94, 3.75, 8.5], [10.67, 9.25, 0.59], [7.92, 1.67, 8.28], [3.05, 9.3, 7.6], [8.97, 4.31, 2.66], [3.61, 9.01, 0.68], [0.7, 6.06, 1.16], [8.02, 2.47, 4.95]], "O": [[3.04, 2.15, 9.39], [5.11, 5.58, 9.26], [4.52, 10.75, 7.1], [5.26, 7.15, 3.72], [10.3, 7.0, 10.55], [10.31, 5.89, 3.08], [6.57, 6.18, 7.17], [2.93, 9.11, 5.45], [7.1, 0.47, 1.32], [2.45, 4.84, 10.27], [8.17, 6.62, 4.68], [1.29, 10.64, 7.15], [2.31, 7.26, 0.48], [6.65, 4.07, 5.3], [4.38, 3.35, 3.02], [6.83, 8.07, 9.27], [0.86, 5.59, 6.04], [10.2, 4.18, 0.85], [7.41, 8.78, 6.35], [3.75, 1.16, 4.22], [9.31, 0.09, 7.88], [5.29, 9.58, 4.29], [5.03, 2.85, 0.35], [0.67, 2.71, 7.23], [1.83, 4.75, 2.25], [6.32, 0.58, 9.24], [4.15, 7.8, 9.71], [5.96, 2.97, 8.31], [7.8, 5.42, 10.28], [8.84, 2.18, 2.68], [4.46, 7.67, 7.15], [0.15, 9.13, 9.23], [8.19, 10.02, 3.55], [1.92, 3.02, 4.65], [6.43, 1.49, 3.88], [4.13, 4.75, 5.13], [4.52, 2.42, 6.25], [5.68, 8.77, 1.08], [10.08, 8.43, 4.91], [9.29, 6.84, 7.4], [1.8, 7.57, 7.78], [0.17, 5.05, 8.7], [9.63, 1.13, 5.3], [3.43, 10.48, 9.48], [10.06, 0.23, 1.56], [3.96, 0.49, 1.14], [6.98, 4.51, 2.17], [2.51, 6.93, 4.35], [8.17, 7.4, 2.25], [1.03, 0.07, 4.0], [4.5, 5.59, 1.04], [0.05, 8.18, 2.41], [8.87, 2.25, 10.12], [3.47, 4.69, 7.51], [7.12, 0.97, 6.35], [9.65, 3.85, 4.65], [1.82, 2.0, 1.06], [0.67, 0.98, 9.77], [8.63, 9.26, 0.14], [1.77, 10.16, 0.73], [8.56, 3.62, 7.67], [3.07, 9.04, 2.8]]}}, "density": {"method": "The volume that VASP's r²SCAN+rVV10 gave after the learned potential's quench.", "known_error": "It was 4% from the measured density (root mean square) in 45 oxide glasses and dense films.", "g_per_cm3": 6.72}, "thermal_conductivity": {"method": "Calculated by the harmonic theory of Allen and Feldman, in r²SCAN+rVV10 without spin, by our plane-wave PAW DFT code. That relaxed the cell's atoms again at its volume, to 0.003 eV/Å, and found its force constants by perturbation theory, at 500 eV and Γ. They were interpolated to 4×4×4 wavevectors, with the long-ranged forces of the Born charges. A mode's diffusivity sums its couplings to the others by the heat flux, and we gave that sum's delta function a Gaussian's standard deviation of 1 meV, which is four spacings of the lower half of the modes. The modes have Bose–Einstein statistics, and the structure is frozen at every temperature. Anharmonicity, the long free paths of sound waves, any electrons' heat and a film's interfaces are left out.", "known_error": "It usually reads low, and it failed its check on films. For about 55 bulk oxide glasses at room temperature, it gave a median 0.8 of the measured value, and 0.65 to 1.1 for eight in ten. About a quarter of those were measured as diffusivities, which we multiplied by our own heat capacities. For 19 oxide and nitride films the median was 0.8 too, but that range was 0.5 to 1.6, and it predicted the changes between one laboratory's films no better than assuming none. In–Zn and In–Ga–Zn oxides read 0.45 to 0.75, and no oxide of Hf or Zr could be checked. Other temperatures are nearly unchecked, and the cold values can be much lower still, as Si₃N₄'s was at 100 K.", "cautions": ["Some of these results are doubtful; see the notes after them."], "at_300_k_w_per_m_k": 0.756, "along_x_y_and_z_at_300_k_w_per_m_k": [0.781, 0.748, 0.74], "by_temperature_w_per_m_k": {"100 K": 0.429, "150 K": 0.558, "200 K": 0.648, "250 K": 0.711, "300 K": 0.756, "400 K": 0.812, "500 K": 0.842, "600 K": 0.861}, "notes_on_the_results": {"cautions": ["In this cell, some interpolated modes away from Γ are imaginary, and are left out."]}}, "dielectric_response": {"method": "Perturbation theory in r²SCAN+rVV10 by our DFT code, on a shifted 2×2×2 mesh, with the ions' part from the harmonic modes at Γ. One soft mode can dominate that part in a cell.", "known_error": "These weren't themselves checked against measurements. In 356 oxide cells both constants were a median 2% above those of a method in VASP, whose static constant erred by about 25% against measured oxides. That one was 1.6 to 1.8 times too high for five of nine films with much La or Zr, and only 0.4 to 0.6 of the four highest measured constants, those of Nb₂O₅, SrTa₂O₆, LaLuO₃ and a bismuth borate.", "electronic_dielectric_constant": 4.13, "static_dielectric_constant": 42.5, "mean_born_charges_e": {"Ge": 3.62, "Hf": 4.81, "In": 3.31, "O": -2.12}}, "run_times": ["r²SCAN+rVV10 relaxation, perturbation theory with a field and Allen–Feldman sums in our DFT code (99 atoms): 811 s on 16 vCPUs (AMD EPYC)."]}